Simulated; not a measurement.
{"formula": "Sc4Ru2CuGa", "space_group": "R-3m", "property": "plasma frequency and Fermi velocity", "method": {"name": "r²SCAN", "program": "The DFT code and BoltzTraP2 26.3.1", "known_error": "In our tests on 28 metals, its plasma frequencies missed the measured ones by 13% in the median and were mostly too high, most of all in the magnets Fe and FeSn, at 1.7 and 2.6 times the measured."}, "notes": ["BoltzTraP2 interpolated the bands from 1030 irreducible k-points. The sums over the Fermi surface are at 300 K, without spin–orbit coupling. The plasma frequency is Drude's, unscreened. All electrons are taken to have one mean free path λ, which isn't calculated. Correlations that make electrons heavier are left out."], "structure": {"cell": {"a": 4.578, "c": 22.439}, "sites": [["Sc", "6c", 0, 0, 0.1224], ["Sc", "6c", 0, 0, 0.3727], ["Ru", "6c", 0, 0, 0.2489], ["Cu", "3a", 0, 0, 0], ["Ga", "3b", 0, 0, 0.5]], "relaxed_in": "r²SCAN", "starting_structure": "a calculated one from the Alexandria database"}, "values": {"plasma_frequency_eV": 4.5, "rms_fermi_velocity_1e5_m_per_s": 4.96, "resistivity_times_mean_free_path_1e-16_ohm_m2": 12.8, "lowest_plasma_frequency_eV": 4.21, "highest_plasma_frequency_eV": 4.64, "resistivity_times_mean_free_path_along_best_axis_1e-16_ohm_m2": 12.1, "resistivity_times_mean_free_path_along_worst_axis_1e-16_ohm_m2": 14.7}, "ground_state": {"method": "r²SCAN", "program": "dft", "energy_above_hull_meV_per_atom": 46, "magnetic_order": "none"}, "notes_on_the_results": {"notes": ["The plasma frequency is 4.64 eV in the ab plane and 4.21 along c, with a root mean square of 4.50. On their own k-mesh, these sums have 0.53 states per eV and atom at the Fermi level.", "The resistivity times λ is 12.1 × 10⁻¹⁶ Ω m² in the ab plane and 14.7 along c, with a harmonic mean of 12.8."]}, "run_times": {"this_property": ["r²SCAN single point with band energies, 2 runs (8 atoms, 392 k-points): 12 s (bands at 58 k-points) and 15 s (bands at 144 k-points) on 4 vCPUs (AMD EPYC).", "r²SCAN single point with band energies, 5 runs (8 atoms, 392 k-points): from 12 s (bands at 320 k-points) to 19 s (bands at 1,030 k-points) on 16 vCPUs (AMD EPYC), summing to 72 s.", "BoltzTraP2, band interpolation and Boltzmann transport, 4 runs (8 atoms, 4 bands): from 4 s (58 irreducible k-points) to 8 s (1,030 irreducible k-points) on 4 vCPUs (AMD EPYC), summing to 22 s.", "Together these used 22 vCPU-minutes."]}}